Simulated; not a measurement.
{"formula": "NaMgUCl6", "space_group": "P-31c", "property": "refractive index and optical absorption", "method": {"name": "r²SCAN+U by independent particles, moved to HSE06's gap, without excitons, local fields, phonons or spin–orbit coupling", "program": "dft", "known_error": "We have no test on magnets, and in our tests on 54 other crystals with direct gaps over 1.2 eV, it missed the refractive index measured below the gap by 3% on average."}, "notes": ["In a magnet one shift for all transitions is crude, and those within an ion's own shell, which colour many such crystals, are missing. With uranium, spin–orbit coupling could lower the edge by anything from almost nothing to about 1.2 eV, and no value from this spectrum is corrected for that. If p, d or f levels of uranium form a band edge, spin–orbit coupling mixes them, which can brighten a weak or forbidden transition, though not one that parity forbids. r²SCAN+U misplaces the f levels of uranium, so the transitions from or to them are unreliable.", "Spin–orbit coupling, which is left out, splits a partly filled f shell, and may change the gap and this spectrum markedly.", "The onsets share the error of HSE06's gap. We have no test on such magnets, and in our tests on four magnetic dioxides of actinides HSE06 missed the measured gap by 0.3 eV on average.", "The remaining notes are on the crystal's structure and ground state.", "The ground state's moments on uranium are the spins alone, without the orbital moments that spin–orbit coupling brings. The real moments on uranium, and their order, may be quite different, or they may vanish.", "In our tests on UO₂, CeO₂ and CeF₃, the gap in r²SCAN+U was about 1 to 3 eV too narrow (against the measured gaps in Chen and Kaltsoyannis, J. Phys. Chem. C 126, 11426, 2022; Lukens et al., Chemical Science, 2023; and Itoh et al., Journal of Luminescence, 2009).", "With spin–orbit coupling a gap in r²SCAN+U is usually too narrow, so it needn't be nearer the real one than the gap without.", "r²SCAN+U can choose the wrong magnetic order, or give one to a crystal that really has none."], "caution": "The crystal's structure or ground state is in some doubt; see the notes after the results.", "values": {"refractive_index_at_long_wavelengths": 1.73, "electronic_permittivity": 2.98, "refractive_index_at_589_nm": 1.77, "refractive_index_at_589_nm_by_polarisation": {"across c": 1.78, "along c": 1.74}, "birefringence_at_long_wavelengths": 0.037, "birefringence_at_589_nm": 0.042, "abbe_number": 22, "onset_of_direct_absorption_at_1_per_μm_eV": 3.27, "onset_above_band_gap_eV": 0.0, "onset_of_direct_absorption_at_10_per_μm_eV": 3.62, "direct_absorption_at_589_nm_per_μm": 0, "efficiency_of_an_ideal_solar_cell_0.5_μm_thick_by_direct_absorption_percent": 2.4}, "structure": {"cell": {"a": 6.8, "c": 12.139}, "sites": [["Na", "2b", 0, 0, 0], ["Mg", "2c", "1/3", "2/3", 0.25], ["U", "2d", "2/3", "1/3", 0.25], ["Cl", "12i", 0.0293, 0.3652, 0.1303]], "relaxed_in": "r²SCAN+U (U = 1 eV on uranium)", "starting_structure": "a calculated one from the Alexandria database"}, "ground_state": {"method": "r²SCAN+U", "program": "dft", "energy_above_hull_meV_per_atom": 46, "magnetic_order": "ferromagnetic", "kind_of_order_is_decided_in_this_method": false}, "notes_on_the_results": {"notes": ["Every transition is moved up by 0.70 eV, which makes the least direct gap 3.27 eV, as in HSE06. That is also its band gap.", "The transition across r²SCAN+U's least direct gap, at M, is weak: its Kane energy 2|p|²/m is 0.15 eV, as a mean over polarisations (0.17 across c and 0.11 along c). That is summed over the 6 transitions within about 0.03 eV of the lowest. No transition at that point up to 3.0 eV higher has a mean Kane energy of 1 eV.", "The polarisations' onsets lie close together: their spread, from where one reaches 1 per μm to where all do, is 0.01 eV.", "Up to 10 eV, the mean ε₂, smoothed by 0.1 eV, has a peak of 1.1 at 3.7 eV.", "The remaining notes are on the crystal's structure and ground state.", "The magnetic order is undecided, since the lowest states are too close to rank with confidence."]}, "run_times": {"this_property": ["HSE06 single point with band energies, 2 runs (18 atoms, 18 k-points, bands at 4 k-points, spin-polarised): 3.9 to 7.3 min each on 16 vCPUs (Intel Xeon).", "PBEsol+U single point, 7 runs (18 atoms, 12 k-points, spin-polarised): 19 s to 8.3 min each on 4 vCPUs (Intel Xeon), summing to 31 min.", "PBEsol+U search for the lowest filling of the orbitals (18 atoms, 12 k-points, spin-polarised, light settings): 3.5 min on 4 vCPUs (Intel Xeon).", "r²SCAN+U single point with independent-particle optics, 2 runs (18 atoms, 75 k-points, spin-polarised): 60 s (1 k-point for the optics, 62 empty bands) and 5.9 min (111 empty bands, k·p interpolation between the k-points) on 16 vCPUs (Intel Xeon).", "Together these used 7.2 vCPU-hours."]}}